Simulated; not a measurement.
{"step": "SiH3CH3* → SiH2CH3* + H*", "face": "Mo₃Si(110)", "about": "Part of a network of reactions for the thermal atomic layer deposition of Mo3Si on itself. The slab was cut from the crystal at rev-vdW-DF2's lattice (a = 4.891 Å), and is 6.7 Å thick, with its lowest 44% of atoms held and Si outermost. In rev-vdW-DF2 it had the lowest surface energy of 15 endings of 5 low-index faces that aren't polar, each in its smallest cell, at chemical potentials midway between those of the film's equilibria with its two neighbouring solids. In rev-vdW-DF2's tests of this slab with Cl, CO and an adatom, a finer k-mesh than the energies' moved an energy of adsorption by up to 0.008 eV (0.5%), a wider cell (where the site was the same) by 0.005 eV (0.3%), and more held layers by 0.05 eV (3.1%), where the percentages are of those energies' mean size.", "method": "Plane-wave PAW DFT in our DFT code. rev-vdW-DF2 made the structures and vibrations, from starts that learned potentials proposed, and r²SCAN+rVV10, optB88-vdW and RPBE are single points on those structures. optB88-vdW is close kin to rev-vdW-DF2, so their agreement shows little, and RPBE has no dispersion, so it binds large fragments too weakly. A star marks what is adsorbed. Each fragment is alone in its cell on a clean face, where a film that grows is crowded and rough. Energies are electronic, with no zero-point energy unless they say so. The slab is Mo48Si24, with its lowest 32 atoms held, in a cell of 1.35 nm² by 25 Å, with a dipole correction. Its k-mesh is 2×2 shifted for structures and 3×3 shifted for energies, which are extrapolated from a Gaussian smearing of 0.2 eV. Each energy had a search for lower electronic states. rev-vdW-DF2's also tested for a magnet, and the other methods have spin only where it found one. Wavenumbers are with the slab held still, so by the reduced mass the stretch of a bond to one of its atoms is too low, by up to about half where that atom is much the lighter. Reactants and products are each at their lowest found, and apart, from runs that aren't among those timed here. For a metal complex that any cycle doses, a whole silane, H2, O2, O3 and N2O, that is only among the forms in which it lands from the gas. Free molecules and solids were relaxed in rev-vdW-DF2 too, in cells and meshes of their own, and each method has one cutoff for them and the slab. Atoms count as bonded within 1.22 times the sum of their covalent radii plus 0.1 Å, and hollows of different stacking aren't told apart.", "search": "The learned potential PET-MAD began 18 scans and 40 guesses with the bonds half made, and refined the lowest, which it also tried at 24 other places. Another learned potential climbed from 32 copies of the lowest tops. DFT tried 5 of the lowest paths, and a lower one may exist. Moves between sites and conformers are taken to be faster than the step. One calculator jumped between all these structures, which is the likely cause of any warning on its trajectory's energy.", "known_errors": ["Against 15 barriers of small molecules on Ru, Rh, Ir and NiAl, derived from measurements (three are those of functionals that match molecular beams, one of them RPBE), the mean absolute error was 0.41 eV (46% of the mean size) in rev-vdW-DF2, 0.50 (55%) in r²SCAN+rVV10, 0.35 (39%) in optB88-vdW and 0.16 (18%) in RPBE. On average rev-vdW-DF2 put the 7 from the gas 0.56 eV (77%) too low, the 5 splittings on the surface 0.29 eV (31%) too low and the 3 recombinations 0.28 eV (22%) too high. In rev-vdW-DF2, 29 differences between them of over 0.2 eV (0.87 on average) were 58% off, and 86% had the right sign. So rev-vdW-DF2 missed our pass mark (0.2 eV and 25%, with differences under 50% off and 85% right in sign). RPBE met it. Trends between faces are barely tested. No measured case had a halogen, a precursor or a large ligand, or was on Mo or a silicide.", "A random 162 steps were searched again on PET-MAD alone, about three times as hard and from another seed. In rev-vdW-DF2 its top was over 0.1 eV lower (about 14% of a typical barrier) in 24, and that much higher in 11. Only 10 of the lower ones were converged saddles that lead to the products, and those were at most 0.5 eV lower.", "As a test of the program alone, VASP made r²SCAN+rVV10 single points on the same structures for 1099 steps of smaller fragments without spin. Its barriers differed from our DFT code's by a mean 0.004 eV (0.6% of their mean size), and by at most 0.03."], "outcome": "The top is a saddle that was converged on DFT's forces, with a negative curvature along its mode. DFT relaxations from its two sides gave the structures before and after it. Those could stop at 0.05 eV/Å, so either may be a shelf and no true minimum.", "top_above_the_reactants_eV": {"rev-vdW-DF2": 0.31, "r²SCAN+rVV10": 0.26, "optB88-vdW": 0.38, "RPBE": 0.31, "range": "0.12 eV, 38% of their mean size (0.12 eV without RPBE)"}, "top_above_the_free_molecule_eV": {"rev-vdW-DF2": -1.12, "r²SCAN+rVV10": -1.28, "optB88-vdW": -0.92, "RPBE": -0.44, "range": "0.84 eV, 89% of their mean size (0.36 eV without RPBE)", "signs": "agree"}, "reaction_energy_eV": {"rev-vdW-DF2": 0.02, "r²SCAN+rVV10": -0.05, "optB88-vdW": 0.14, "RPBE": 0.09, "range": "0.19 eV, of values near zero (0.19 eV without RPBE)", "signs": "differ"}, "rates": {"about": "By transition-state theory, at kT/h over the highest in free energy of the top and the two sides, with no tunnelling, diffusion or count of equivalent paths. Where two fragments meet, a constant is per site, and is to be multiplied by both coverages. The adsorbate's atoms vibrate harmonically on a rigid slab, with imaginary modes and those under 50 cm⁻¹ raised to that, which understates the entropy of what is loosely bound.", "°C": [200, 300, 400], "forward": {"rev-vdW-DF2_zero_point_change_to_the_top_eV": -0.07, "rev-vdW-DF2_prefactor_over_the_top_at_300_°C_per_s": "5.2e+12", "log10_rate_constant_per_s": {"rev-vdW-DF2": [10.1, 10.6, 10.9], "r²SCAN+rVV10": [10.6, 11.0, 11.3], "optB88-vdW": [9.3, 10.0, 10.4], "RPBE": [10.0, 10.5, 10.9], "range": [1.3, 1.0, 0.9], "range_without_RPBE": [1.3, 1.0, 0.9]}}, "backward": {"rev-vdW-DF2_zero_point_change_to_the_top_eV": -0.03, "rev-vdW-DF2_prefactor_over_the_top_at_300_°C_per_s": "5.6e+12", "log10_rate_constant_per_s": {"rev-vdW-DF2": [9.9, 10.5, 10.8], "r²SCAN+rVV10": [9.7, 10.2, 10.6], "optB88-vdW": [10.4, 10.9, 11.2], "RPBE": [10.6, 11.0, 11.3], "range": [0.9, 0.8, 0.7], "range_without_RPBE": [0.7, 0.7, 0.6]}}, "from_the_gas": {"about": "Of an ideal gas that is trapped at every collision, and then either leaves or takes this step, on 15 sites a nm².", "collisions_per_site_and_s_at_10_Pa": [12000.0, 11000.0, 10000.0], "log10_chance_per_collision": {"rev-vdW-DF2": [0.0, 0.0, 0.0], "r²SCAN+rVV10": [0.0, 0.0, 0.0], "optB88-vdW": [0.0, 0.0, 0.0], "RPBE": [-0.1, -0.3, -0.6], "range": [0.1, 0.3, 0.6], "range_without_RPBE": [0.0, 0.0, 0.0]}}}, "in_rev-vdW-DF2": {"apart": {"SiH3CH3*": "Si to 2 Mo and 2 Si; H to 1 Mo (×2)", "SiH2CH3*": "Si to 2 Mo and 2 Si; H to 1 Mo (×2)", "H*": "H to 3 Mo"}, "along_the_path": {"before": {"eV_against_the_top_on_the_structures_mesh": -0.29, "parting_Si5–H6_Å": 1.51, "bonded": "Si to 2 Mo and 2 Si; H to 1 Mo (×2)"}, "top": {"eV_against_the_top_on_the_structures_mesh": 0.0, "parting_Si5–H6_Å": 1.82, "bonded": "Si to 2 Mo and 2 Si; H to 1 Si; H to 1 Mo (×2)"}, "after": {"eV_against_the_top_on_the_structures_mesh": -0.16, "parting_Si5–H6_Å": 2.79, "bonded": "Si to 2 Mo and 2 Si; H to 1 Si; H to 1 Mo (×2)"}}, "at_the_top": {"bonds_to_the_slab_Å": {"Si5–Si(s)": [2.51, 2.66], "Si5–Mo(s)": [2.52, 2.53], "H6–Si(s)": [1.67], "H7–Mo(s)": [1.81], "H8–Mo(s)": [1.81]}, "own_bonds_Å": {"C1–H2": 1.1, "C1–H3": 1.1, "C1–H4": 1.1, "C1–Si5": 1.88, "Si5–H6": 1.82, "Si5–H7": 1.73, "Si5–H8": 1.73}, "bader_charge_e": -0.63, "bader_charges_e": {"C1": -0.71, "H2": 0.04, "H3": 0.04, "H4": 0.03, "Si5": 1.63, "H6": -0.67, "H7": -0.5, "H8": -0.49}, "work_function_eV": {"clean": 4.7, "with_it": 4.25}, "d_band_centre_of_the_bonded_atoms_when_clean_eV": -0.28, "largest_move_of_a_slab_atom_Å": 0.13, "wavenumbers_cm-1": "107i 54 118 123 239 248 530 560 602 661 707 779 797 996 1071 1228 1395 1397 1402 1576 1604 2949 3032 3043", "structure_Å": "C1 0.00 0.00 3.31; H2 -0.89 -0.46 3.77; H3 -0.05 1.09 3.44; H4 0.90 -0.37 3.81; Si5 0.07 -0.41 1.48; H6 0.15 -2.21 1.69; H7 -1.64 -0.47 1.29; H8 1.80 -0.39 1.34; Mo(s) -1.48 -0.45 -0.51; Mo(s) 1.66 -0.20 -0.46; Si(s) 0.16 -2.46 0.05; Si(s) 0.05 1.81 0.00"}}, "run_times": ["a search for a fragment's poses with the learned potential PET-MAD (80 atoms): 609 s on 16 vCPUs (AMD EPYC).", "a search for a step's saddles with the learned potential PET-MAD (80 atoms): 1,213 s on 16 vCPUs (AMD EPYC).", "rev-vdW-DF2 search for a saddle and its ends in our DFT code, with the learned potential PET-MAD choosing the steps, 2 runs (80 atoms): 607 to 836 s each on 16 vCPUs (AMD EPYC, Intel Xeon).", "rev-vdW-DF2 relaxation of a slab in our DFT code (72 atoms): 31 s on 16 vCPUs (AMD EPYC).", "rev-vdW-DF2 single point on a slab in our DFT code, with a search for lower electronic states, 3 runs (72 to 80 atoms): 15 to 400 s each on 16 vCPUs (AMD EPYC).", "r²SCAN+rVV10 single point on a slab in our DFT code, with a search for lower electronic states, 2 runs (72 to 80 atoms): 108 to 206 s each on 16 vCPUs (AMD EPYC).", "optB88-vdW single point on a slab in our DFT code, with a search for lower electronic states, 2 runs (72 to 80 atoms): 43 to 97 s each on 16 vCPUs (AMD EPYC).", "RPBE single point on a slab in our DFT code, with a search for lower electronic states, 2 runs (72 to 80 atoms): 35 to 48 s each on 16 vCPUs (AMD EPYC).", "searches for saddles and their ends with a learned potential, and not DFT (80 atoms): 27 s on one shared H100.", "rev-vdW-DF2 force constants of an adsorbate by finite differences in our DFT code, 2 runs (80 atoms): 355 to 616 s each on 16 vCPUs (AMD EPYC)."]}